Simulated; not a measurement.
{"formula": "Y8IrPd2", "space_group": "C2/m", "property": "electric field gradients and quadrupole couplings", "method": {"name": "r²SCAN", "program": "our DFT code", "known_error": "These runs use our DFT code's usual PAW data, as the ground state did."}, "notes": ["The gradients are for atoms at rest. Vzz is the tensor's principal value of largest size. A coupling is the size of eQVzz/h, for the isotope's tabulated quadrupole moment Q (Stone, IAEA, INDC(NDS)-0833, 2021). A site's number counts its element's sites in the structure's order.", "Spin–orbit coupling is left out, which can move the gradients at and beside Ir. In our tests it moved some heavy elements' by next to nothing, and Bi's in Bi₂Se₃ by over half.", "The gradients are those of the magnetic state, whose order, uneven filling of the orbitals or slight distortion can give a site a gradient or an asymmetry that the structure's symmetry forbids. Where it makes a site's atoms differ, the largest is given. An NQR line leaves out the hyperfine field of that order, which would split it."], "caution": "Some of these results are doubtful; see the notes after them.", "values": {"sites": {"Y1": {"Vzz_1e21_V_per_m2": -6.79, "asymmetry": 0.61}, "Y2": {"Vzz_1e21_V_per_m2": -5.08, "asymmetry": 0.04}, "Y3": {"Vzz_1e21_V_per_m2": 1.62, "asymmetry": 0.39}, "Y4": {"Vzz_1e21_V_per_m2": 3.85, "asymmetry": 0.05}, "Ir": {"Vzz_1e21_V_per_m2": -9.46, "asymmetry": 0.29, "Vzz_axis": "along b", "isotope": "191Ir", "quadrupole_coupling_size_MHz": 187, "highest_NQR_line_MHz": 94.6}, "Pd": {"Vzz_1e21_V_per_m2": -8.77, "asymmetry": 0.43, "isotope": "105Pd", "quadrupole_coupling_size_MHz": 140, "highest_NQR_line_MHz": 40.6}}}, "structure": {"cell": {"a": 17.363, "b": 5.118, "c": 6.739, "beta": 105.81}, "sites": [["Y", "4i", 0.0892, 0, 0.4365], ["Y", "4i", 0.1648, 0, 0.9734], ["Y", "4i", 0.297, 0, 0.6807], ["Y", "4i", 0.4662, 0, 0.2059], ["Ir", "2a", 0, 0, 0], ["Pd", "4i", 0.3115, 0, 0.2794]], "relaxed_in": "r²SCAN", "starting_structure": "a calculated one from the Alexandria database"}, "ground_state": {"method": "r²SCAN", "program": "our DFT code", "energy_above_hull_meV_per_atom": 54, "magnetic_order": "ferromagnetic"}, "notes_on_the_results": {"notes": ["By Löwdin's projections in our DFT code, Ir's d orbitals hold 8.09 electrons, and dxy + dx²−y² − (dxz + dyz)/2 − dz² is −0.05, with z along the axis of Vzz. These counts move charge from anions to cations, so they compare only between sites with like neighbours, and to about 0.03 electron. A positive imbalance makes Vzz more positive, but uneven p orbitals, which aren't counted, often outweigh it.", "The gradient at Pd is what is left of large parts that cancel. In our repeats of gradients over 0.3 × 10²¹ V/m² that passed our other checks, our DFT code's and VASP's sizes differed by over a quarter at 3 of 36 sites of Pd.", "The gradient at Ir is less sure than the known error says.", "At Y1, Y2, Y3, Y4 and Pd, a coarser mesh of k-points may change the gradient by up to a quarter, or by 0.04 × 10²¹ V/m² where it is small.", "The remaining notes are on the crystal's structure and ground state.", "DFT often gives a metal weak moments that the real one lacks, so this one's may not be real."]}, "run_times": {"this_property": ["Our DFT code, r²SCAN single point with electric field gradients (11 atoms, 768 k-points, spin-polarised): 5.1 min on 16 vCPUs (Intel Xeon).", "Our DFT code, r²SCAN single point with electric field gradients on a coarser k-mesh as a check (11 atoms, 360 k-points, spin-polarised): 3.1 min on 16 vCPUs (Intel Xeon).", "Our DFT code, r²SCAN single point (11 atoms, 360 k-points, spin-polarised): 83 s on 16 vCPUs (AMD EPYC).", "Together these used 2.6 vCPU-hours."]}}